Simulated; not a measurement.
{"formula": "CuAuIn2S4", "space_group": "Fmm2", "property": "point defect", "of": {"defect": "Cu on Au's site"}, "method": {"name": "r²SCAN supercell at one k-point, searched from several starting structures in PBEsol, corrected for its size, and set against HSE06's band edges", "program": "VASP 6.6.1, with our DFT code for the band edges and the permittivity, and pydefect 0.10.1 for the correction"}, "notes": ["Charges from +2 to −2 were calculated, in a supercell of 48 atoms whose images lie 10.6 Å apart. There, at one mean-value k-point, away from Γ, VASP relaxed 14 defect structures with PBEsol, and then, with r²SCAN, the best at each charge that the defect held. A relaxation stops, often at its first step in the second functional, once it is predicted to gain under 4 meV more in the first or 8 meV in the second, and that gain is counted. One that runs out of steps may have up to 50 meV left. The size correction (after Kumagai and Oba) uses a static permittivity of 10.2 to 12.8 by axis.", "An electron that might trap itself beside it wasn't sought. Only the nearest neighbours are listed, so longer bonds may be left out.", "The remaining notes are on the crystal's structure and ground state.", "r²SCAN puts Cu's and Ag's filled d levels too high, so such a compound's gap is typically 0.6 to 1.1 eV too narrow, and can close."], "caution": "Some of these results are doubtful; see the notes after them.", "values": {"stable_charges": null, "transition_levels": null, "formation_energy_with_fermi_level_at_valence_band_top_eV": null, "formation_energy_with_fermi_level_in_mid_gap_eV": null}, "structure": {"cell": {"a": 7.994, "b": 7.987, "c": 11.441}, "sites": [["Cu", "4a", 0, 0, 0], ["Au", "4a", 0, 0, 0.4008], ["In", "8b", 0.25, 0.25, 0.2263], ["S", "8c", 0, 0.2469, 0.0972], ["S", "8d", 0.2151, 0, 0.8612]], "relaxed_in": "r²SCAN", "starting_structure": "a calculated one from the Alexandria database"}, "ground_state": {"method": "r²SCAN", "program": "our DFT code", "energy_above_hull_meV_per_atom": 51, "magnetic_order": "none"}, "notes_on_the_results": {"notes": ["The band edges are HSE06's, by our DFT code, 1.8 eV apart. Aligned by the mean electrostatic potential, HSE06's valence-band top lies 0.65 eV below r²SCAN's, and its conduction-band bottom 0.12 eV above r²SCAN's, whose gap is 0.98 eV with the supercell's settings. These values leave out spin–orbit coupling, which hardly changes the ground state's gap. Unless it is said below, a deep level stays put while those edges move, so its depth changes by that edge's shift.", "The defect's levels aren't settled, since at a charge of +2 the whole cell rearranged. Started from the same rearrangement, the perfect supercell gains nothing that matters in PBEsol, so the rearrangement is the defect's own, and reaches too far for this cell.", "The study goes on without counting those runs of the defect, so none of the numbers below is settled. That leaves no calculated state at a charge of +2, though one there may be stable. It may lie far lower, so any formation energy below may be far too high, and any charge beyond those that were calculated is a guess. The states that are counted give no level in the gap.", "At a charge of 0, it has 4 S at 2.30 to 2.41 Å, where Au had 2 S at 2.32 Å, and lies 0.8 Å off the site.", "Formation energy, not settled: −0.31 eV with the Fermi level in mid-gap (−0.31 eV at the valence-band top and −0.31 eV at the conduction-band bottom), under the conditions of growth that favour the defect most, with chemical potentials, counted from the elements at 0 K, of −0.43 eV for Cu and 0.00 eV for Au, in equilibrium with solid AuInS₂ from OQMD and solid CuInS₂ from the Materials Project. Where the energy is below zero, the defect would form until it had moved the Fermi level. These energies put the crystal 51 meV per atom above its competing phases of other formulas, so it is taken as level with them, which narrows the chemical potentials' range or fixes them.", "At a charge of +2 at least one starting structure didn't settle, or rearranged the whole cell, and is left out. Where Cu has a partly filled d or f shell, its levels are less sure, since r²SCAN misplaces such a shell."], "on_the_method": {"known_error": "This sort of defect wasn't checked systematically, but donors' levels deeper than 0.1 eV were 0.4 eV from measured ones on average, and anion vacancies' 0.6 eV; formation energies were 0.5 eV off for Schottky and Frenkel pairs, nearly all in halides, and a like calculation of neutral oxygen vacancies was 0.8 eV off."}}, "run_times": {"this_property": ["Our DFT code, r²SCAN single point (8 atoms, 4×4×4 k-mesh): 11 s on 4 vCPUs (Intel Xeon).", "Our DFT code, HSE06 single point with band energies (8 atoms, 75 k-points, bands at 1 k-point): 56 s on 16 vCPUs (Intel Xeon).", "Our DFT code, r²SCAN single point with band energies (8 atoms, 5×5×5 k-mesh, bands at 4 k-points): 10 s on 4 vCPUs (Intel Xeon).", "Our DFT code, r²SCAN DFPT Γ-point phonons, permittivity and Born charges with their ground state (8 atoms, 128 k-points, 432-point k-mesh for the density and further k-points of its own for the field's response): 2.1 min on 16 vCPUs (Intel Xeon).", "pydefect, finite-size charge corrections, 11 runs: 2 to 3 s each on 4 vCPUs (AMD EPYC), summing to 26 s.", "Its runs, timed or not, include those on the perfect crystal, and any on an element, but not those behind its hull of competing phases."]}}